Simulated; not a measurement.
{"formula": "Li2LaPrO2Te2", "space_group": "P4mm", "property": "refractive index and optical absorption", "method": {"name": "r²SCAN by independent particles, moved to HSE06's gap, without excitons, local fields, phonons or spin–orbit coupling", "program": "our DFT code", "known_error": "We have no test with 4f electrons held in the core, and in our tests on 54 other crystals with direct gaps over 1.2 eV, it missed the refractive index measured below the gap by 3% on average."}, "notes": ["The onsets share the error of HSE06's gap. In our tests on six semiconductors with 4f electrons in the core, HSE06's gap was narrower than the measured one, mostly an edge of absorption, by 0.35 eV on average and by up to 0.6.", "The remaining notes are on the crystal's structure and ground state.", "Pr is calculated as trivalent, with its 4f electrons held in the core, so their moment and levels are left out. Its PAW file is pslibrary's, regenerated with an added f projector that was set by agreement with VASP.", "Pr's filled 4f level can really lie above the anions' bands, and narrow the gap greatly.", "The gap in r²SCAN is usually too narrow, unless a real 4f level lies inside it.", "With spin–orbit coupling a gap in r²SCAN is usually too narrow, so it needn't be nearer the real one than the gap without.", "The ground state's values with spin–orbit coupling are our DFT code's without it, plus the changes that VASP finds in r²SCAN, since our DFT code can't add it with our PAW files that hold 4f electrons in the core."], "caution": "Some of these results are doubtful; see the notes after them.", "values": {"refractive_index_at_long_wavelengths": 2.4, "electronic_permittivity": 5.74, "refractive_index_at_589_nm": 2.54, "refractive_index_at_589_nm_by_polarisation": {"across c": 2.57, "along c": 2.47}, "birefringence_at_long_wavelengths": 0.076, "birefringence_at_589_nm": 0.095, "abbe_number": 13, "onset_of_direct_absorption_at_1_per_μm_eV": 3.5, "onset_above_band_gap_eV": 0.74, "onset_of_direct_absorption_at_10_per_μm_eV": 3.95, "direct_absorption_at_589_nm_per_μm": 0, "efficiency_of_an_ideal_solar_cell_0.5_μm_thick_by_direct_absorption_percent": 1.1}, "structure": {"cell": {"a": 4.213, "c": 9.69}, "sites": [["Li", "2c", 0.5, 0, 0], ["La", "1a", 0, 0, 0.3827], ["Pr", "1b", 0.5, 0.5, 0.6195], ["O", "2c", 0.5, 0, 0.5012], ["Te", "1a", 0, 0, 0.8168], ["Te", "1b", 0.5, 0.5, 0.1806]], "relaxed_in": "r²SCAN", "starting_structure": "a calculated one from the Open Quantum Materials Database"}, "ground_state": {"method": "r²SCAN", "program": "our DFT code", "energy_above_hull_meV_per_atom": 3, "magnetic_order_without_4f_moments": "none"}, "notes_on_the_results": {"notes": ["Every transition is moved up by 0.28 eV, which makes the least direct gap 3.05 eV, as in HSE06. The band gap in HSE06 is 2.76 eV, and without phonons nothing is absorbed between the two.", "The transition across r²SCAN's least direct gap, at Γ, is weak: its Kane energy 2|p|²/m is 0.06 eV, as a mean over polarisations (0.09 across c and 0.00 along c). That is summed over the 2 transitions within about 0.03 eV of the lowest. The first transition at that point whose mean Kane energy is 1 eV or more lies 0.83 eV higher.", "Direct absorption that is under 1 per μm, but can still matter in a thick piece, begins at the least direct gap of 3.05 eV.", "Some polarisation reaches 1 per μm at 3.48 eV, and at 3.87 eV all of them do, a spread of 0.38 eV. By axis, it is first reached at 3.48 eV across c and 3.87 eV along c.", "Up to 10 eV, the mean ε₂, smoothed by 0.1 eV, has peaks of 8.9 at 4.9 eV and 10 at 6.3 eV.", "Sunlight (AM1.5G) offers 3.4 mA/cm² above the band gap of 2.76 eV, of which a film 500 nm thick on a mirror, with no reflection at its front, absorbs 0.5 by direct transitions. With only the radiative loss of a perfect absorber with that gap, a film's efficiency would be 1.1%.", "If p, d or f levels of Te form a band edge, spin–orbit coupling mixes them, which can brighten a weak or forbidden transition, though not one that parity forbids, and can shrink the spread between polarisations. The 4f electrons of Pr are held in the core, so every transition from or to them is missing, and the real crystal can absorb light below these onsets. r²SCAN misplaces the f levels of La, so the transitions from or to them are unreliable.", "Spin–orbit coupling, which is left out, narrows the least direct gap by an estimated 0.26 eV, and may move the onsets by as much.", "The remaining notes are on the crystal's structure and ground state.", "The ground state's band edges weren't searched for again with spin–orbit coupling, so its gap with that may be too wide."]}, "run_times": {"this_property": ["Our DFT code, HSE06 single point with band energies (8 atoms, 64 k-points, bands at 2 k-points): 67 s on 16 vCPUs (Intel Xeon).", "Our DFT code, r²SCAN single point with independent-particle optics (8 atoms, 100 k-points, 50-point k-mesh for the optics, 87 bands, k·p interpolation between the k-points): 62 s on 4 vCPUs (Intel Xeon).", "Our DFT code, r²SCAN single point with independent-particle optics (8 atoms, 100 k-points, 1 k-point for the optics, 33 empty bands): 21 s on 4 vCPUs (Intel Xeon).", "Together these used 23 vCPU-minutes."]}}